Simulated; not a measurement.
{"formula": "Sc2TiCo5Si2", "space_group": "P4/mbm", "property": "magnetocrystalline anisotropy and orbital moments", "method": {"name": "r²SCAN with spin–orbit coupling, in the projected form, by second variation, summed by tetrahedra, without the spins' canting", "program": "dft", "known_error": "On 20 ferromagnetic metals in our tests, given their measured structures and orders, it had the measured easy direction for 16 and the anisotropy constant within a factor of two for 10, but another order can reverse its sign. r²SCAN has no unique form for spins that can tilt. On 60 random magnets with small cells, in the DFT code but with smearing, older PAW data and coarser k-meshes, the spin–orbit part in its multicollinear form, which we trust less, differed from the projected form's by a median of 21%, and had the other sign for 6."}, "notes": ["The anisotropy is for 0 K, and includes the dipolar energy. We haven't tested the orbital moments against measurements.", "An element's sites are numbered as they come in the structure.", "The remaining notes are on the crystal's structure and ground state.", "r²SCAN puts the magnetic metals Cr, Fe and Co too low in energy beside many of their compounds, so one that has been made can seem unstable, most of all where that element is among its competing phases.", "r²SCAN can give a metal moments that are too large, or that the real one lacks, and can choose the wrong order."], "values": {"anisotropy_constant_MJ_per_m3": -0.23, "anisotropy_energy_meV_per_magnetic_atom": -0.038, "easy_plane_at_right_angles_to": "c", "direction_is_clear_of_the_k_point_error": true, "field_that_turns_it_out_of_the_plane_T": 2.2, "spin_magnetisation_T": 0.26, "orbital_moments_μB": {"spins along c": {"Sc": -0.009, "Ti": -0.01, "Co1": 0.013, "Co2": 0.027, "Si": 0.0}, "spins along a": {"Sc": -0.009, "Ti": -0.009, "Co1": 0.025, "Co2": 0.031, "Si": -0.002}}}, "structure": {"cell": {"a": 9.293, "c": 3.101}, "sites": [["Sc", "4g", 0.1737, 0.6737, 0], ["Ti", "2a", 0, 0, 0], ["Co", "2c", 0, 0.5, 0.5], ["Co", "8j", 0.0636, 0.2082, 0.5], ["Si", "4g", 0.3746, 0.8746, 0]], "relaxed_in": "r²SCAN", "starting_structure": "a calculated one from the Alexandria database"}, "ground_state": {"method": "r²SCAN", "program": "dft", "energy_above_hull_meV_per_atom": 98, "magnetic_order": "ferromagnetic"}, "notes_on_the_results": {"notes": ["Spin–orbit coupling is added to the collinear state by second variation. In r²SCAN the spin moments within atomic spheres are Sc −0.22, Ti −0.35, Co1 0.85, Co2 1.07, Si −0.03 μB. The magnetic atoms are taken to be those of Co1 and Co2.", "The spins lie in the plane at right angles to c. Along c they cost 0.0381 meV per magnetic atom more, so K = −0.228 MJ/m³, to within about 0.009 from the k-points and how they are summed.", "In meV per magnetic atom, the energy along a less that along c is made of −0.0356 from spin–orbit coupling in second variation with smearing, −0.0029 from removing the smearing and +0.0004 from the dipolar fields between the atoms (without a sample's shape). Half the change in each element's spin–orbit energy is Sc −0.0015, Ti −0.0005, Co −0.0343, Si +0.0015. That splits what two elements cause together equally between them, and would add up to the first part if second order were exact.", "Orbital moments are means over a site's atoms, projected on orthogonalised (Löwdin) atomic orbitals, in second variation, and positive where parallel to the atom's spin.", "As a magnet it has no easy axis, and so no magnetic hardness.", "The dipolar part is summed over the spin density of the run without spin–orbit coupling. It leaves out each atom's field on itself, taking an atom to be all the points that lie nearest to it. With touching spheres as the atoms, it would be +0.0015 meV per magnetic atom, in place of +0.0004.", "In its projected form, r²SCAN sees the spin density only along the direction that is being tested, so a tilt of the spins away from that direction has no exchange field. Symmetry lets the spins cant when they lie along some of these directions. The projected form leaves out the energy of that canting, which can exceed the whole anisotropy, and reverse its sign.", "The finest k-mesh has 1,296 points. The directions' energies are summed on it by tetrahedra, which have no smearing but converge more slowly with the k-mesh. The density, the spin and orbital moments and the elements' shares have a Gaussian smearing of 0.1 eV. The PAW data and the cutoff, of 561 eV, are the defaults of the DFT code."]}, "run_times": {"this_property": ["r²SCAN single point (20 atoms, 162 k-points, spin-polarised): 1.9 min on 8 vCPUs (Intel Xeon).", "NumPy and SciPy, dipolar sum over the spin density: 22 s on 8 vCPUs (Intel Xeon).", "r²SCAN single point with force-theorem magnetic anisotropy, continued from the converged state (20 atoms, 162 k-points, 1,296-point k-mesh for the non-self-consistent bands, spin-polarised): 15 min on 8 vCPUs (Intel Xeon).", "Together these used 2.3 vCPU-hours."]}}